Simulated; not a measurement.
{"title": "F₂ breaking its F–F bond, on bare InP(110)", "sort": "an etchant's dissociation", "process": "chemical etching, by neutral molecules or atoms in a vacuum, with no ions, light or solvent", "equation": "the surface + F₂(g) → F (on 1 In and 1 P) + F (on 1 In), with the surface's In49–P55 parted", "notation": "A star marks an atom that is bound to the rest of the solid, a dot a dangling bond, and (g) one molecule or atom in the gas.", "surface": "bare InP(110).", "molecules": ["F₂, fluorine"], "series": [{"series": "A molecule breaks one of its bonds on a bare surface (the surface: bare InP(110))", "what_changes": "the etchant", "here": "F₂"}, {"series": "A molecule breaks one of its bonds on a bare surface (the etchant: F₂)", "what_changes": "the surface and its site", "here": "bare InP(110)"}], "method": {"slab": "The slab was cut from the bulk crystal, with 5 atomic layers and a bare, relaxed back. The lowest 2 are held. For this record DFT relaxed all but the 24 held atoms of the slab's 60 (In₃₀P₃₀), in a periodic cell of 12.49 by 11.77 Å at 90° (1.47 nm²) that is 25 Å high.", "dft": "Plane-wave PAW DFT, with a cutoff of 570 eV (around which the plane waves fade out), a 2×2 mesh of k-points shifted from Γ by 0.5 and 0.5 of a step, Gaussian smearing of 0.01 eV and a dipole correction. Each gas is one molecule in a box, at the same cutoff. Structures were converged on r²SCAN+rVV10's own forces, to 0.03 eV/Å unless a doubt says otherwise, by our optimiser, in which a learned potential only chooses the next point. Each energy is then a single point with a search for lower electronic states, magnetic ones included. The values in HSE06-D3(BJ), rev-vdW-DF2, RPBE and ωB97M-V are such single points on r²SCAN+rVV10's structures, and not those methods' own minima or saddles. RPBE has no dispersion term, so can put a state that dispersion binds, as it does a large adsorbed molecule, far too high.", "search": "Paths were searched with the potential PET-MAD (PET-MAD-S 1.6, learned from r²SCAN without spin), with D3(BJ) added. From 4 choices of reacting atoms it relaxed 80 poses with the bonds half made, tried to climb from 16 of them to saddles, and drove the bonds from 10 other starts, and found 10 paths, repeats included. The choices were of these sorts: with only F drawn to In; with F drawn to In and F to P; with F drawn to In and F to In. One of the lowest paths was then tried in DFT. A lower path, or another reaction altogether, may exist. Any barrier between the gas and the path's start wasn't searched for in DFT. Beside those counts, a second search from 40 new starts, with another learned potential, offered DFT no further path. The lowest product was sought from poses of the whole gas, and then by 438 relaxations in another learned potential, with the fragments set down at random sites or as in like cases' products. DFT relaxed 3 of the forms that those searches gave. The times that are listed leave out those searches' runs on the potentials.", "zero_point_terms": "They are harmonic, from the vibrations of 10 atoms at and around the reacting bonds, with all the others held."}, "known_errors": ["This sort of step hasn't been checked against measurements. Where 17 saddles from the same search were set against experiments, mostly for small molecules on silicon and metals, r²SCAN+rVV10's energy from the gas was off by 0.38 eV on average (70% of their mean size), and too low in 16.", "In a random 44 steps with a whole barrier, a harder search from another seed moved that by a mean 0.04 eV (3%), and lowered no highest saddle by over 0.05 eV, but in two it found only a barrier 0.3 or 0.5 eV (5 or 48%) higher. Of eight with a partial or stray path, it lowered one by 1.05 eV (75% of those barriers' mean). Of 11 with no barrier, it gave a saddle in one. ", "Energies are electronic ones, extrapolated to no smearing, with no zero-point, thermal or entropy terms and no spin–orbit coupling. They hold for this slab and coverage, and the slab's size wasn't varied for this case."], "reacting_bonds": {"mechanism_searched": "One F–F bond parts. The halves were drawn towards open atoms of the surface, but are free to end anywhere, or to part further.", "site_and_mechanism": "with F drawn to In and F to P", "bonds_to_break": ["F61–F62"], "pairs_that_the_search_drew_together": ["In49–F61", "P56–F62"]}, "outcome": "No barrier was found along this path. DFT followed it downhill to the reacted state. It starts 0.09 eV below the reactants apart, with the gas's nearest atom 3.8 Å from one of the surface's. The lowest product found is F (on 1 In) + F (on 1 P).", "values": [{"quantity": "barrier from the path's start to its end", "definition": "No saddle was found, in r²SCAN+rVV10. The other methods didn't test that.", "eV": {"r²SCAN+rVV10": 0.0}}, {"quantity": "reaction energy", "definition": "The energy of the path's end less that of the reactants apart. It's negative where the step releases energy. The product is the minimum in which this path ends, and may not be the lowest.", "eV": {"r²SCAN+rVV10": -5.51, "HSE06-D3(BJ)": -5.33, "rev-vdW-DF2": -5.27, "RPBE": -4.79, "ωB97M-V": -5.62}, "agreement": "The slab's 4 methods with dispersion agree on the sign, and span 0.35 eV, or 6% of r²SCAN+rVV10's value. RPBE, without dispersion, has the same sign as r²SCAN+rVV10.", "zero_point_term_to_add_eV": {"r²SCAN+rVV10": 0.03}}, {"quantity": "reaction energy to the lowest product found", "definition": "The energy of the same bond's splitting, to the lowest product of a separate search over sites and conformers, which a learned potential proposed and DFT relaxed. No path to that product was calculated. This case's series take this value. In it F61 is bonded to In49; F62 is bonded to P55.", "eV": {"r²SCAN+rVV10": -6.24, "HSE06-D3(BJ)": -6.13, "rev-vdW-DF2": -5.98, "RPBE": -5.6, "ωB97M-V": -6.27}, "agreement": "The slab's 4 methods with dispersion agree on the sign, and span 0.29 eV, or 5% of r²SCAN+rVV10's value. RPBE, without dispersion, has the same sign as r²SCAN+rVV10."}], "states": {"about": "All of these are r²SCAN+rVV10's, unless a key names another method. An atom's number is its place in the cell, and a bonded neighbour is any atom within about 1.3 times the sum of the covalent radii, which at a saddle can be a mere contact. Energies count from the surface before the step, with any arriving gas far away. A slab's gap and edges are those of the whole thin slab at its k-points, surface states and underside included, so they aren't the material's own. Those points omit Γ, so they can overstate even the slab's gap, and serve only to compare states. Where a molecule has no bound empty level, its LUMO is a state of its box. The dipole is the whole cell's, and is positive where its positive end is on top.", "in_order": [{"state": "the surface before the step", "is": "a minimum", "bonded_neighbours_Å": {"In49": "P59 2.51, P55 2.51, P43 2.52", "P56": "In52 2.51, In50 2.51, In39 2.56"}, "bader_charges_e": {"In49": 0.87, "P56": -0.82}, "gap_eV": {"r²SCAN+rVV10": 1.87, "HSE06-D3(BJ)": 2.25}, "band_edges_from_the_vacuum_eV": {"r²SCAN+rVV10": {"highest_filled": -5.66, "lowest_empty": -3.79}, "HSE06-D3(BJ)": {"highest_filled": -5.86, "lowest_empty": -3.61}}, "dipole_e_Å": 0.0}, {"state": "the arriving gas", "is": "a molecule of F₂", "lengths_Å": {"F61–F62": 1.4}, "bonded_neighbours_Å": {"F61": "F62 1.40", "F62": "F61 1.40"}, "bader_charges_e": {"F61": 0.0, "F62": 0.0}, "homo_lumo_gap_eV": {"r²SCAN+rVV10": 4.73, "HSE06-D3(BJ)": 7.19}}, {"state": "the path's start", "is": "no minimum, but the point from which DFT's free relaxation began, as the potential's search placed it", "energy_eV": -0.09, "lengths_Å": {"F61–F62": 1.4, "In49–F61": 4.01, "P56–F62": 3.82}}, {"state": "the path's end", "is": "a minimum", "energy_eV": -5.51, "lengths_Å": {"F61–F62": 2.93, "In49–F61": 2.28, "P56–F62": 3.87}, "bonded_neighbours_Å": {"In49": "F62 1.96, F61 2.28, P59 2.46, P43 2.50", "P56": "In52 2.51, In50 2.51, In39 2.55", "F61": "P55 1.69, In49 2.28", "F62": "In49 1.96"}, "bader_charges_e": {"In49": 1.32, "P56": -0.76, "F61": -0.84, "F62": -0.74, "sum over the atoms from the gas": -1.58}, "gap_eV": {"r²SCAN+rVV10": 1.88, "HSE06-D3(BJ)": 2.27}, "dipole_e_Å": -0.3, "other_bonds_since_the_reactants": "In49–F62 and P55–F61 formed, and In49–P55 parted"}]}, "structures": {"about": "Positions in Å of the reacting groups and the atoms that hold them, with the vacuum along +z. The minima and saddles are r²SCAN+rVV10's. The slab is periodic in its plane, so two bonded atoms may be printed a cell apart.", "the path's start": "In39 6.25 -2.96 12.55; P43 4.16 -1.48 12.47; In49 4.16 0.41 14.13; In50 4.17 -5.47 14.13; In52 8.33 -5.47 14.13; P55 6.24 1.64 14.79; P56 6.25 -4.23 14.78; P59 2.08 1.65 14.78; F61 5.43 -1.41 17.48; F62 5.06 -2.64 18.04", "the path's end": "In39 6.23 -2.97 12.61; P43 4.16 -1.50 12.42; In49 3.49 -0.23 14.47; In50 4.16 -5.46 14.16; In52 8.33 -5.48 14.13; P55 6.64 1.95 14.88; P56 6.26 -4.25 14.82; P59 2.02 1.70 14.82; F61 5.39 0.84 15.15; F62 3.80 -1.48 15.96"}, "run_times": ["search for the step's paths with the learned potential PET-MAD and D3(BJ) (62 atoms): 690 s on 16 vCPUs (Intel Xeon).", "starts for a second search with the learned potential PET-MAD and D3(BJ) (62 atoms): 160 s on 8 vCPUs (Intel Xeon).", "searches for saddles and their ends with a learned potential, and not DFT (62 atoms): 64 s on one shared H100.", "r²SCAN+rVV10 relaxation, with the learned potential PET-MAD choosing the steps, 4 runs (60 to 62 atoms): 49 to 165 s each on 16 vCPUs (AMD EPYC, AMD EPYC 9755).", "r²SCAN+rVV10 single point, with a search for lower electronic states, 6 runs (60 to 62 atoms): 73 to 306 s each on 16 vCPUs (AMD EPYC, AMD EPYC 9755, Intel Xeon, Intel Xeon Platinum 8488C).", "r²SCAN+rVV10 relaxation of a molecule in the DFT code, with the learned potential PET-MAD choosing the steps (2 atoms): 16 s on 8 vCPUs (AMD EPYC).", "r²SCAN+rVV10 single point of a molecule in the DFT code, with a search for lower electronic states (2 atoms): 18 s on 8 vCPUs (AMD EPYC).", "r²SCAN+rVV10 search for saddles and their ends in the DFT code, with the learned potential PET-MAD choosing the steps (62 atoms): 407 s on 16 vCPUs (AMD EPYC).", "rev-vdW-DF2 single point, with a search for lower electronic states, 3 runs (60 to 62 atoms): 58 to 163 s each on 16 vCPUs (AMD EPYC, AMD EPYC 9755, Intel Xeon).", "RPBE single point, with a search for lower electronic states, 3 runs (60 to 62 atoms): 44 to 107 s each on 16 vCPUs (AMD EPYC, Intel Xeon Platinum 8488C).", "HSE06-D3(BJ) single point, with a search for lower electronic states, 3 runs (60 to 62 atoms): 21 to 26 s each on one H100.", "ωB97M-V single point, with a search for lower electronic states, 2 runs (62 atoms): 67 s each on one H100.", "rev-vdW-DF2 single point of a molecule in the DFT code, with a search for lower electronic states (2 atoms): 8 s on 8 vCPUs (AMD EPYC).", "RPBE single point of a molecule in the DFT code, with a search for lower electronic states (2 atoms): 5 s on 8 vCPUs (AMD EPYC).", "HSE06-D3(BJ) single point of a molecule in the DFT code, with a search for lower electronic states (2 atoms): 14 s on 8 vCPUs (AMD EPYC).", "ωB97M-V single point of a molecule in the DFT code, with a search for lower electronic states (2 atoms): 33 s on 8 vCPUs (AMD EPYC).", "ωB97M-V single point, with a search for lower electronic states (60 atoms): 61 s on one H200.", "r²SCAN+rVV10 force constants by finite differences in the DFT code, 2 runs (60 to 62 atoms): 472 to 738 s each on 16 vCPUs (AMD EPYC).", "r²SCAN+rVV10 force constants by finite differences in the DFT code (2 atoms): 20 s on 8 vCPUs (AMD EPYC)."]}